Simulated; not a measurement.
{"formula": "BaSi7P10", "space_group": "P1", "property": "point defect", "of": {"defect": "interstitial H"}, "method": {"name": "DD-RSH-CAM supercell at one k-point, with the atoms held where r²SCAN left them after a search in PBEsol, and corrected for its size", "program": "VASP 6.6.1, with our DFT code for the band gap and the permittivities, and pydefect 0.10.1 for the correction", "known_error": "Hydrogen's levels were 0.13 eV from measured ones on average in eight semiconductors."}, "notes": ["Charges from +1 to −1 were calculated, in a supercell of 54 atoms whose images lie 9.6 Å apart. There, at one mean-value k-point, away from Γ, VASP relaxed eleven defect structures with PBEsol, and then, with r²SCAN, the best at each charge that the defect held. A relaxation stops, often at its first step in the second functional, once it is predicted to gain under 4 meV more in the first or 8 meV in the second, and that gain is counted. One that runs out of steps may have up to 50 meV left. The size correction (after Kumagai and Oba) uses a static permittivity of 13.2 to 14.4 by axis.", "Only its likeliest places were calculated, so a lower one may have been missed. Only the nearest neighbours are listed, so longer bonds may be left out.", "A shallow level's depth isn't the hybrid's own, since the model takes its mass and permittivity from the study in r²SCAN."], "values": {"host_band_gap_eV": 1.38, "stable_charges": [1, 0], "transition_levels": [{"charges": "+1/0", "above_valence_band_eV": 1.35, "below_conduction_band_eV": 0.03, "kind": "shallow donor"}]}, "structure": {"cell": {"a": 6.218, "b": 8.157, "c": 8.203, "alpha": 106.8, "beta": 98.75, "gamma": 105.32}, "sites": [["Ba", "1a", -0.002, 0.0011, 0.0004], ["Si", "1a", 0.0407, 0.825, 0.4482], ["Si", "1a", 0.2354, 0.586, 0.0878], ["Si", "1a", 0.4145, 0.2986, 0.7394], ["Si", "1a", 0.4861, 0.6427, 0.5236], ["Si", "1a", 0.5692, 0.0114, 0.3634], ["Si", "1a", 0.6651, 0.3833, 0.1722], ["Si", "1a", 0.9463, 0.4645, 0.6196], ["P", "1a", 0.1008, 0.3566, 0.8182], ["P", "1a", 0.2087, 0.7265, 0.6459], ["P", "1a", 0.2784, 0.092, 0.4575], ["P", "1a", 0.3527, 0.4327, 0.2535], ["P", "1a", 0.4493, 0.8453, 0.0837], ["P", "1a", 0.5436, 0.1678, 0.9136], ["P", "1a", 0.6659, 0.554, 0.7262], ["P", "1a", 0.7554, 0.9069, 0.5576], ["P", "1a", 0.8352, 0.255, 0.3486], ["P", "1a", 0.9178, 0.6393, 0.1659]], "relaxed_in": "r²SCAN", "starting_structure": "a calculated one from the Open Quantum Materials Database"}, "ground_state": {"method": "r²SCAN", "program": "our DFT code", "energy_above_hull_meV_per_atom": 0, "magnetic_order": "none"}, "notes_on_the_results": {"notes": ["VASP then ran DD-RSH-CAM on two of the defect's structures and on the perfect cell, with the atoms held. Those are the states that were stable in r²SCAN or might become so, and the hybrid hasn't tested any other charge. The valence-band top is the perfect cell's highest level, moved by r²SCAN's step from its k-point to the true top, and the gap of 1.4 eV is DD-RSH-CAM's by our DFT code. DD-RSH-CAM's share of exact exchange falls from 100% at short range to 10% at long range, which is the inverse of the crystal's electronic permittivity, and is half way between at 0.4 Å.", "As the Fermi level rises through the gap, the defect's charge goes from +1 to 0. (+1/0) is shallow: no deeper state of its electron was found, and a hydrogen-like model with a calculated band mass of 0.38 free-electron masses binds it by roughly 0.027 eV. No negative state was found to be stable in the gap (though −1 misses by only 0.01 eV).", "Counting from the valence-band top, the study from r²SCAN's energies, in HSE06's gap of 1.4 eV, has (+1/−1) at 1.35 eV. That puts (+1/−1) 0.03 eV below HSE06's conduction-band bottom.", "At a charge of +1, it has 1 P at 1.42 Å.", "The remaining notes are on the crystal's structure and ground state.", "At its size, the gap in r²SCAN is typically 20 to 40% too narrow, by our tests, and can be under half the real one."]}, "run_times": {"this_property": ["Our DFT code, r²SCAN DFPT permittivity and Born charges with their ground state (18 atoms, 80 k-points, further k-points of its own for the field's response): 85 s on 16 vCPUs (AMD EPYC).", "Our DFT code, RPA@r²SCAN dielectric matrix at one q-point with its ground state (18 atoms, 2 k-points, 1,553 empty bands, 150 eV screening cutoff): 39 s on 16 vCPUs (AMD EPYC).", "Our DFT code, DD-RSH-CAM single point (18 atoms, 45 k-points): 3.4 min on 32 vCPUs (AMD EPYC).", "Our DFT code, DD-RSH-CAM's screened stand-in single point with band energies (18 atoms, 45 k-points, bands at 5 k-points): 4.2 min on 32 vCPUs (AMD EPYC).", "Our DFT code, r²SCAN single point (18 atoms, 36 k-points): 16 s on 4 vCPUs (AMD EPYC).", "Our DFT code, HSE06 single point with band energies (18 atoms, 45 k-points, bands at 5 k-points): 11 min on 32 vCPUs (AMD EPYC).", "Our DFT code, r²SCAN single point with band energies (18 atoms, 60 k-points, bands at 4 k-points): 9 s on 16 vCPUs (AMD EPYC).", "Our DFT code, r²SCAN DFPT Γ-point phonons, permittivity and Born charges with their ground state (18 atoms, 80 k-points, further k-points of its own for the field's response): 3.5 min on 16 vCPUs (AMD EPYC).", "pydefect, finite-size charge corrections, 13 runs: 2 to 3 s each on 4 vCPUs, summing to 27 s.", "Its runs, timed or not, include those on the perfect crystal, and the semilocal search for the defect's structures."]}}